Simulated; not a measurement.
{"material": "amorphous SiO₂/largely crystalline HfO₂ with an oxide layer of 75% Pr and 25% Zr", "family": "dipole layers between amorphous silica and largely crystalline hafnia", "design": {"dopant": "Zr", "codopant": "Pr", "share": 75}, "added_cations_1e14_per_cm2": {"Pr": 5.44, "Zr": 1.81}, "method": "Learned potentials made this structure. NEP89 quenched the two films, and PET-MAD relaxed them, and then, with every mass set to 25 u, melted the middle of the stack at 5000 K, held it at 3200 K for 4.5 ps, cooled it to 1400 K in 9 ps and then to 100 K, and relaxed it. r²SCAN in our DFT code at 500 eV (PAW, Γ point, dipole correction) then relaxed it for up to 12 steps, towards 0.12 eV/Å. Atoms tagged 0 stayed where the potentials put them, and those tagged 2 moved as one body. The undoped stacks' and crystalline oxides' values were calculated beforehand in our DFT code, with the same PAW files. A threshold shift is the vacuum step of a blank, which is the same stack with a layer of HfO₂, less this stack's. The learned potential is poor for open 4f shells, so it melted La in place of Pr, and only the DFT relaxation tells the two apart. There Pr is trivalent, with its 4f electrons held in the core, so their levels are left out of the gap.", "check_against_measurements": "This method missed its check: for six elements, differences between mean shifts were 0.32 V off, where 0.25 was allowed and predicting no change gives 0.44. That supports a large change's direction, and not its size. The other quantities are unchecked. No measured shift was compared for Pr. No measured shift was compared for Zr.", "limits": "There is no silicon channel, gate metal or fixed charge, and the layer was put at the interface by hand. The potentials have no explicit long-range electrostatics. PET-MAD's energies favour large dipoles more than r²SCAN's do, so it probably exaggerates differences between layers. The slab's free faces can set its gap. The melt's height is fixed by an assumed volume for each oxide, which the added thickness mostly repeats.", "note": "This is one small glass. Its step scatters from glass to glass by 0.6 to 1.2 V, depending on the layer, so only the mean of many is a prediction. A state's shares are as our DFT code divides it among the atoms, and another division would give other shares.", "caution": "Some of these results are doubtful; see the notes after them.", "zero_of_the_shifts": "The blank only adds HfO₂ to HfO₂, which should shift nothing, yet its vacuum step lies 0.26 ± 0.05 V from that of the stack with no layer, for an unknown cause. So the zero of these shifts is unsure by about that much, and those from the blank were mostly more negative than the measured ones.", "threshold_shift_of_all_cells_V": {"mean": -0.411, "standard_error": 0.062, "cells": 128, "mean_from_the_stack_with_no_layer": -0.146}, "r2SCAN": {"vacuum_step_hafnia_less_silica_eV": -1.324, "slab_gap_eV": 3.72, "highest_filled_state_shares": {"Si": 0.05, "O": 0.94, "Hf": 0.0, "Pr": 0.01, "Zr": 0.0}, "lowest_empty_state_shares": {"Si": 0.0, "O": 0.39, "Hf": 0.61, "Pr": 0.0, "Zr": 0.0}, "threshold_shift_V": 0.083, "largest_force_left_eV_per_angstrom": 0.048, "dopants": {"Pr": {"effective_coordination_number": 5.32, "oxygen_bond_angstrom": 2.436, "share_of_its_oxygens_on_Si": 0.55, "share_of_its_oxygens_on_Hf": 0.58}, "Zr": {"effective_coordination_number": 5.11, "oxygen_bond_angstrom": 2.059, "share_of_its_oxygens_on_Si": 0.36, "share_of_its_oxygens_on_Hf": 0.64}}, "Si_O_Si_bridges": 39, "oxygens_on_one_Si": 18, "O_O_bonds": 0}, "structure_from_the_learned_potentials": {"cell_angstrom": [10.5, 10.5, 30.0], "elements": "Si Si O O O O Si Si O Si Si Si O O Si O O O O O Si Si Si O Si Si O O Si Si O Si O O O O O Si Si O O O O O O O O O O O Si O Si O O O Si O O O Si O O O O O O O O Si Si O O O O O Hf Hf Hf O O O Hf O O O O O Hf O Hf O Hf O O O O Hf O O Hf O Hf Hf Hf O O Hf Hf O Hf O O O O O Hf O O O O O Hf Hf Hf O Hf O Hf O O O O O O Hf O O O O O Hf O Hf Pr Zr Pr O O O O Pr Zr O O O O O O Pr O Pr Pr O O", "tags": "111011101000100000101010100111110001000011100110010010100101111001100101112111111212122221212121122212221112112222121112212121122211112222221121111111111111111111111", "positions_angstrom": [[4.517, 0.708, 16.738], [8.084, 1.114, 9.451], [1.386, 5.982, 9.991], [2.651, 1.291, 7.494], [4.852, 6.656, 12.634], [9.076, 9.485, 12.386], [5.482, 7.852, 13.544], [8.625, 1.405, 6.385], [7.111, 2.297, 9.945], [2.862, 2.906, 7.425], [1.826, 6.92, 8.778], [10.411, 3.842, 6.335], [3.645, 7.847, 10.701], [6.499, 3.457, 7.658], [7.624, 4.631, 7.702], [4.256, 3.054, 6.503], [7.015, 5.874, 6.878], [8.949, 10.359, 5.962], [9.208, 6.91, 12.101], [7.37, 8.236, 5.836], [8.754, 0.568, 12.169], [3.783, 0.12, 7.532], [4.115, 3.92, 10.202], [3.461, 9.398, 6.501], [8.223, 8.138, 12.044], [7.291, 8.768, 9.043], [8.755, 1.414, 8.028], [9.69, 1.539, 13.075], [2.005, 5.151, 13.757], [7.218, 3.902, 10.386], [7.172, 0.762, 12.374], [3.54, 6.571, 11.694], [2.096, 7.242, 5.632], [6.136, 8.044, 8.153], [7.091, 1.838, 5.899], [4.99, 3.583, 13.884], [9.135, 4.276, 7.248], [0.604, 6.722, 6.119], [6.324, 7.329, 6.689], [3.176, 3.6, 8.883], [3.798, 1.326, 13.29], [3.538, 10.484, 15.694], [5.665, 4.271, 10.123], [7.843, 4.937, 9.266], [9.776, 2.42, 5.753], [7.476, 8.209, 10.546], [1.589, 8.513, 9.309], [1.421, 3.504, 6.918], [3.222, 7.095, 7.954], [0.412, 5.126, 13.996], [3.409, 7.758, 6.476], [8.639, 8.682, 8.084], [10.296, 1.321, 14.578], [4.869, 7.239, 5.967], [4.052, 0.269, 18.305], [10.0, 7.893, 5.854], [8.78, 8.806, 6.435], [2.694, 10.093, 11.455], [7.026, 10.352, 9.291], [8.164, 4.079, 11.626], [3.84, 2.915, 13.003], [10.462, 2.642, 15.478], [4.081, 2.707, 11.317], [5.224, 0.85, 7.307], [3.758, 9.966, 8.993], [9.255, 0.302, 15.34], [3.556, 5.215, 10.881], [0.204, 5.249, 5.498], [0.657, 6.54, 7.736], [2.804, 9.157, 10.151], [5.748, 2.313, 6.786], [9.179, 0.855, 10.593], [3.108, 7.404, 19.765], [6.059, 7.776, 18.736], [7.95, 2.511, 24.496], [6.31, 2.519, 20.809], [7.174, 5.937, 18.675], [4.805, 4.113, 20.389], [4.912, 7.82, 20.429], [6.742, 0.662, 18.955], [3.109, 4.684, 19.616], [2.7, 6.015, 24.49], [10.209, 7.917, 20.42], [10.392, 2.513, 24.439], [0.738, 8.031, 18.755], [7.952, 6.009, 24.491], [2.693, 9.514, 24.494], [10.345, 7.766, 22.482], [9.096, 7.762, 24.069], [0.937, 6.495, 16.661], [6.509, 9.51, 22.969], [1.07, 2.534, 20.683], [9.097, 0.76, 24.071], [0.653, 6.032, 20.712], [7.623, 4.257, 22.68], [2.678, 8.479, 17.337], [3.018, 5.382, 14.971], [3.844, 0.762, 24.069], [5.096, 0.76, 22.484], [7.625, 0.758, 22.683], [2.427, 9.393, 19.135], [5.096, 7.76, 22.482], [3.844, 7.763, 24.066], [3.846, 4.262, 24.071], [10.276, 0.853, 20.199], [6.304, 9.412, 20.853], [2.112, 8.351, 14.671], [1.26, 6.015, 22.963], [7.564, 9.178, 19.135], [1.067, 9.525, 20.85], [6.51, 6.009, 22.968], [7.624, 7.762, 22.681], [5.096, 4.261, 22.486], [10.347, 0.762, 22.483], [9.178, 1.368, 18.476], [10.392, 6.014, 24.436], [2.034, 6.157, 18.5], [9.068, 9.685, 20.378], [5.987, 4.205, 18.744], [2.374, 7.766, 22.675], [2.375, 0.765, 22.678], [3.842, 9.656, 20.567], [6.509, 2.508, 22.969], [7.659, 2.664, 19.159], [1.257, 9.515, 22.964], [8.498, 7.294, 19.548], [5.117, 0.712, 20.254], [10.388, 9.515, 24.439], [1.26, 2.514, 22.966], [2.698, 2.514, 24.495], [7.499, 2.739, 17.043], [8.531, 9.358, 17.44], [5.917, 5.983, 20.752], [9.063, 2.497, 20.664], [5.134, 9.51, 24.437], [9.097, 4.259, 24.067], [5.14, 2.51, 24.443], [5.142, 6.014, 24.442], [7.945, 9.511, 24.502], [2.374, 4.264, 22.68], [3.881, 2.276, 20.181], [10.326, 4.147, 20.321], [10.346, 4.26, 22.481], [2.846, 10.101, 13.866], [0.408, 8.837, 16.356], [3.343, 7.219, 15.855], [5.408, 4.222, 16.044], [0.739, 4.388, 18.445], [7.576, 5.651, 16.812], [5.198, 7.421, 15.086], [1.11, 0.387, 14.461], [2.401, 2.572, 18.442], [7.947, 0.769, 16.774], [4.687, 9.236, 13.2], [6.04, 0.349, 16.345], [1.223, 0.496, 18.705], [7.031, 8.031, 13.146], [2.408, 3.699, 13.074], [3.674, 5.855, 17.364], [10.281, 5.166, 11.502], [8.591, 4.566, 19.297], [5.205, 0.417, 11.473], [9.923, 4.742, 16.175], [2.215, 6.36, 12.635], [4.232, 2.342, 16.804]]}, "structure_after_r2SCAN": {"cell_angstrom": [10.5, 10.5, 30.0], "elements": "Si Si O O O O Si Si O Si Si Si O O Si O O O O O Si Si Si O Si Si O O Si Si O Si O O O O O Si Si O O O O O O O O O O O Si O Si O O O Si O O O Si O O O O O O O O Si Si O O O O O Hf Hf Hf O O O Hf O O O O O Hf O Hf O Hf O O O O Hf O O Hf O Hf Hf Hf O O Hf Hf O Hf O O O O O Hf O O O O O Hf Hf Hf O Hf O Hf O O O O O O Hf O O O O O Hf O Hf Pr Zr Pr O O O O Pr Zr O O O O O O Pr O Pr Pr O O", "tags": "111011101000100000101010100111110001000011100110010010100101111001100101112111111212122221212121122212221112112222121112212121122211112222221121111111111111111111111", "positions_angstrom": [[4.383, 0.676, 16.484], [8.063, 1.133, 9.446], [1.402, 5.996, 9.993], [2.651, 1.291, 7.494], [4.783, 6.651, 12.553], [8.997, 9.558, 12.388], [5.425, 7.857, 13.44], [8.625, 1.405, 6.385], [7.086, 2.323, 9.912], [2.862, 2.906, 7.425], [1.826, 6.92, 8.778], [10.411, 3.842, 6.335], [3.525, 7.81, 10.658], [6.499, 3.457, 7.658], [7.624, 4.631, 7.702], [4.256, 3.054, 6.503], [7.015, 5.874, 6.878], [8.949, 10.359, 5.962], [9.24, 7.016, 12.088], [7.37, 8.236, 5.836], [8.667, 0.638, 12.151], [3.783, 0.12, 7.532], [4.132, 3.909, 10.174], [3.461, 9.398, 6.501], [8.193, 8.186, 12.039], [7.291, 8.768, 9.043], [8.755, 1.414, 8.028], [9.532, 1.657, 13.077], [1.938, 4.996, 13.66], [7.205, 3.917, 10.388], [7.087, 0.807, 12.297], [3.447, 6.526, 11.649], [2.096, 7.242, 5.632], [6.136, 8.044, 8.153], [7.091, 1.838, 5.899], [4.975, 3.584, 13.703], [9.135, 4.276, 7.248], [0.604, 6.722, 6.119], [6.324, 7.329, 6.689], [3.176, 3.6, 8.883], [3.829, 1.263, 13.178], [3.413, 10.39, 15.488], [5.664, 4.326, 10.116], [7.843, 4.937, 9.266], [9.776, 2.42, 5.753], [7.44, 8.216, 10.547], [1.54, 8.532, 9.224], [1.421, 3.504, 6.918], [3.222, 7.095, 7.954], [0.338, 4.948, 13.858], [3.409, 7.758, 6.476], [8.639, 8.682, 8.084], [10.292, 1.353, 14.493], [4.869, 7.239, 5.967], [3.925, 0.21, 18.046], [10.0, 7.893, 5.854], [8.78, 8.806, 6.435], [2.602, 10.085, 11.385], [7.026, 10.352, 9.291], [8.14, 4.096, 11.637], [3.836, 2.843, 12.89], [10.53, 2.59, 15.486], [4.107, 2.636, 11.21], [5.224, 0.85, 7.307], [3.758, 9.966, 8.993], [9.327, 0.257, 15.252], [3.517, 5.141, 10.897], [0.204, 5.249, 5.498], [0.657, 6.54, 7.736], [2.741, 9.146, 10.097], [5.748, 2.313, 6.786], [9.16, 0.901, 10.588], [2.938, 7.347, 19.519], [5.911, 7.699, 18.465], [7.783, 2.429, 24.207], [6.149, 2.437, 20.528], [7.011, 5.861, 18.444], [4.629, 4.016, 20.1], [4.758, 7.746, 20.145], [6.604, 0.588, 18.664], [2.933, 4.588, 19.328], [2.533, 5.934, 24.2], [10.049, 7.841, 20.134], [10.225, 2.432, 24.15], [0.575, 7.983, 18.482], [7.785, 5.928, 24.202], [2.526, 9.433, 24.204], [10.178, 7.685, 22.193], [8.93, 7.681, 23.779], [0.782, 6.414, 16.436], [6.343, 9.429, 22.679], [0.92, 2.449, 20.393], [8.93, 0.678, 23.782], [0.503, 5.951, 20.422], [7.456, 4.176, 22.39], [2.526, 8.422, 17.103], [2.954, 5.264, 14.862], [3.677, 0.68, 23.78], [4.929, 0.679, 22.195], [7.458, 0.677, 22.394], [2.284, 9.337, 18.883], [4.929, 7.678, 22.193], [3.677, 7.682, 23.777], [3.679, 4.181, 23.781], [10.124, 0.768, 19.922], [6.153, 9.332, 20.567], [1.963, 8.33, 14.444], [1.093, 5.934, 22.674], [7.415, 9.097, 18.854], [0.912, 9.454, 20.574], [6.343, 5.928, 22.678], [7.457, 7.68, 22.392], [4.929, 4.18, 22.196], [10.18, 0.68, 22.194], [9.027, 1.269, 18.239], [10.226, 5.933, 24.147], [1.893, 6.089, 18.251], [8.916, 9.6, 20.1], [5.836, 4.116, 18.476], [2.207, 7.685, 22.385], [2.208, 0.684, 22.388], [3.702, 9.582, 20.302], [6.342, 2.426, 22.68], [7.52, 2.591, 18.901], [1.09, 9.434, 22.674], [8.347, 7.215, 19.271], [4.967, 0.637, 19.948], [10.221, 9.434, 24.149], [1.094, 2.433, 22.676], [2.532, 2.433, 24.205], [7.439, 2.689, 16.797], [8.375, 9.269, 17.164], [5.761, 5.9, 20.466], [8.911, 2.428, 20.402], [4.968, 9.429, 24.147], [8.93, 4.178, 23.777], [4.974, 2.429, 24.153], [4.976, 5.933, 24.153], [7.778, 9.43, 24.212], [2.208, 4.182, 22.39], [3.729, 2.194, 19.869], [10.186, 4.063, 20.035], [10.18, 4.179, 22.191], [2.743, 10.064, 13.637], [0.265, 8.781, 16.155], [3.198, 7.203, 15.627], [5.248, 4.248, 15.868], [0.583, 4.287, 18.156], [7.377, 5.56, 16.574], [5.081, 7.446, 14.974], [1.098, 0.488, 14.162], [2.215, 2.477, 18.131], [7.821, 0.708, 16.528], [4.656, 9.225, 13.018], [5.91, 0.351, 16.071], [1.064, 0.413, 18.416], [7.002, 7.994, 13.134], [2.372, 3.568, 12.964], [3.567, 5.871, 17.165], [10.23, 5.21, 11.484], [8.46, 4.497, 19.009], [5.15, 0.386, 11.353], [9.744, 4.651, 16.063], [2.131, 6.26, 12.594], [4.063, 2.302, 16.561]]}, "notes_on_the_results": {"known_limit": "Where our DFT code holds a lanthanide's 4f shell in the core, it uses pslibrary's PAW files with an added f projector. That projector was set by agreement with VASP, so a repeat in VASP isn't wholly independent. "}, "run_times": ["melt and quench of 2 cells with the learned potential PET-MAD, 64 runs (165 atoms): 2,134 to 5,197 s each on 4 vCPUs (AMD EPYC, Intel Xeon).", "r²SCAN relaxation in our DFT code, 128 runs (165 atoms): 143 to 984 s each on 16 vCPUs (AMD EPYC, Intel Xeon).", "HSE06 single point in our DFT code, 4 runs (165 atoms): 661 to 1,002 s each on 16 vCPUs (AMD EPYC, Intel Xeon)."]}